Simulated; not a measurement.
{"formula": "Sc2Co5NiB2", "space_group": "P4/mbm", "property": "magnetic ground state among collinear orders", "method": {"name": "r²SCAN", "program": "dft", "known_error": "On metals of V to Ni other than oxides and halides in our tests, it told rightly whether a magnet has a net moment or is an antiferromagnet in 82 of 96, made strong magnets' net moments 14% too large on average, and gave moments to 13 of 22 that have no magnetic order. Its competing phases and elements may have used any of our builds. Put on one zero, their energies agreed within 0.13 meV per atom in nine of ten, but about one magnetic run in fifty ended in another state."}, "notes": ["The moments are spins alone, and a site's is that within a sphere whose radius is about 0.4 of its atom's shortest bond.", "A label such as Co1 counts that element's sites, in the structure's order.", "Moments that are too large can reverse the polarisation's sign, as they do in iron.", "r²SCAN puts the magnetic metals Cr, Fe and Co too low in energy beside many of their compounds, so one that has been made can seem unstable, most of all where that element is among its competing phases.", "In our tests r²SCAN made most magnetic metals' net moments too large, a few by over half. A weak moment can be several times too large, and even a large one may not be real."], "caution": "Some of these results are doubtful; see the notes after them.", "values": {"magnetic_order": "ferrimagnetic", "kind_of_order_is_decided_in_this_method": false, "net_moment_μB_per_formula_unit": 2.88, "magnetisation_T": 0.31, "site_moments_μB": {"Sc": -0.15, "Co1": -0.56, "Co2": 0.94, "Ni": 0.83, "B": -0.06}, "spin_polarisation_at_fermi_level_percent": -44, "list_of_orders": [{"order": "the ground state's order (spins opposed in none of the Co2–Ni pairs at 2.45 Å, all of the Co1–Co2 pairs at 2.50 Å and none of the Co2–Co2 pairs at 2.61 Å)", "energy_meV_per_magnetic_atom": -0.7}, {"order": "parallel spins", "energy_meV_per_magnetic_atom": 0}, {"order": "spins opposed in 1/4 of the Co2–Ni pairs at 2.45 Å, 1/4 of the Co1–Co2 pairs at 2.50 Å and half of the Co2–Co2 pairs at 2.61 Å", "energy_meV_per_magnetic_atom": 15.4}]}, "structure": {"cell": {"a": 8.627, "c": 2.93}, "sites": [["Sc", "4g", 0.1761, 0.6761, 0], ["Co", "2c", 0, 0.5, 0.5], ["Co", "8j", 0.068, 0.2179, 0.5], ["Ni", "2a", 0, 0, 0], ["B", "4g", 0.3785, 0.8785, 0]], "relaxed_in": "r²SCAN", "starting_structure": "a calculated one from the Alexandria database"}, "ground_state": {"method": "r²SCAN", "program": "dft", "energy_above_hull_meV_per_atom": 79}, "notes_on_the_results": {"notes": ["By their coarse meshes of k-points, the list's energies can be several meV off.", "The polarisation is averaged over about 0.1 eV, and is negative since it favours the minority spin.", "The magnetic order is undecided, since the lowest states are too close to rank with confidence. One of them has a net moment of 3.6 μB per formula unit, and the values are for another. Spins are parallel out to 2.45 Å, and opposed in all of the Co1–Co2 pairs at 2.50 Å and in none of the Co2–Co2 pairs at 2.61 Å.", "This is the lowest state found from 62 collinear starts. The list's distances and energies, per Co or Ni atom, are from rougher runs with fewer k-points, on the structure relaxed from parallel spins. With the full k-points, and relaxed only where that promised a gain, this state lies 1.5 meV per Co or Ni atom below parallel spins. Relaxing this order promised next to no gain, so its structure is the one to which the parallel start relaxed. The list leaves out further states, from +16.0 up."]}}